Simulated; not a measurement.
{"formula": "SrCaSnCl6", "space_group": "P4_2nm", "property": "relaxed structure and formation energy", "method": {"name": "r²SCAN+rVV10", "program": "dft"}, "notes": ["A learned potential took the relaxation's first steps, and DFT finished it. No distortion of lower symmetry was looked for, except any that an order of spins or orbitals brings, so the crystal may be unstable against one.", "The values with spin–orbit coupling rest on a further run, with no atom moved. All the others leave it out.", "The hull is built from a list of measured and predicted phases of these elements, in the same method. Most of those were relaxed by a learned potential and then loosely by DFT, which in a few left the potential's cell as it was.", "A label such as Cl1 counts that element's sites, in the structure's order.", "The formation energy is relative to fcc Sr (ferromagnetic in r²SCAN+rVV10, unlike the real metal; the moments lower that metal by about 8 meV per Sr atom), fcc Ca, grey Sn and Cl₂ molecules.", "Our list of phases has no other structure of this formula, so none was compared.", "The gap of a halide in r²SCAN+rVV10 is typically 25 to 35% too narrow, by our tests.", "With spin–orbit coupling a gap in r²SCAN+rVV10 is usually too narrow, so it needn't be nearer the real one than the gap without."], "structure": {"cell": {"a": 6.532, "c": 12.951}, "sites": [["Sr", "2a", 0, 0, 0], ["Ca", "2a", 0, 0, 0.3333], ["Sn", "2a", 0, 0, 0.6671], ["Cl", "4c", 0.1906, 0.1906, 0.4944], ["Cl", "4c", 0.1948, 0.1948, 0.1742], ["Cl", "4c", 0.2036, 0.2036, 0.8314]], "relaxed_in": "r²SCAN+rVV10", "before_relaxation": {"source": "a calculated one from the Alexandria database", "space_group": "P4_2nm", "cell": {"a": 6.638, "c": 13.082}, "sites": [["Sr", "2a", 0, 0, 0], ["Ca", "2a", 0, 0, 0.3338], ["Sn", "2a", 0, 0, 0.6675], ["Cl", "4c", 0.19, 0.19, 0.4948], ["Cl", "4c", 0.194, 0.194, 0.1742], ["Cl", "4c", 0.2031, 0.2031, 0.8317]]}}, "values": {"formation_energy_eV_per_atom": -2.258, "energy_above_hull_meV_per_atom": 64, "cohesive_energy_eV_per_atom": 3.98, "band_gap_eV": 4.17, "gap_is_direct": true, "least_direct_gap_eV": 4.17, "density_g_per_cm3": 2.76, "volume_Å3_per_atom": 30.7, "magnetic_order": "none", "formation_energy_with_spin_orbit_eV_per_atom": -2.254, "band_gap_with_spin_orbit_eV": 3.99, "least_direct_gap_with_spin_orbit_eV": 3.99, "dimensions_of_bonding": 3, "is_polar": true, "nearest_neighbours_Å": {"Ca–Cl": 2.73, "Sn–Cl": 2.82, "Sr–Cl": 2.86}, "neighbours": {"Sr": "6 Cl (2 at 2.86, 2 at 2.88 and 2 at 2.89 Å) [SrCl₆ octahedron, angles 77 to 101°]", "Ca": "6 Cl (2 at 2.73 and 4 at 2.74 Å) [CaCl₆ octahedron, angles 80 to 99°]", "Sn": "6 Cl (2 at 2.82, 2 at 2.84 and 2 at 2.85 Å) [SnCl₆ octahedron, angles 76 to 100°]", "Cl1": "1 Ca at 2.73 Å, 1 Sn at 2.85 Å and 1 Sr at 2.86 Å", "Cl2": "1 Ca at 2.74 Å, 1 Sn at 2.82 Å and 1 Sr at 2.89 Å", "Cl3": "1 Ca at 2.74 Å, 1 Sn at 2.84 Å and 1 Sr at 2.88 Å"}, "lowest_mixture_of_other_formulas": [{"formula": "SrSn2Cl6", "space_group": "Cc", "share_of_atoms": 0.5, "formation_energy_eV_per_atom": -1.795, "structure_is_from": "our own calculations"}, {"formula": "CaCl2", "space_group": "Pbca", "share_of_atoms": 0.333, "formation_energy_eV_per_atom": -2.808, "structure_is_by_analogy": true}, {"formula": "SrCl2", "space_group": "Pnma", "share_of_atoms": 0.167, "formation_energy_eV_per_atom": -2.932, "structure_is_by_analogy": true}], "energy_above_that_mixture_meV_per_atom": 64}, "notes_on_the_results": {"notes": ["Through its 6 Cl, Sr shares edges with 1 Ca and 1 Sn, and corners with 4 Ca and 4 Sn. Through its 6 Cl, Ca shares edges with 1 Sr and 1 Sn, and corners with 4 Sr and 4 Sn. Through its 6 Cl, Sn shares edges with 1 Sr and 1 Ca, and corners with 4 Sr and 4 Ca.", "The CaCl₂ in the mixture lies 10 meV per atom below a measured form, which is in space group Pnnm (COD 1011280).", "The SrCl₂ in the mixture lies 9 meV per atom below a measured form, which is in space group Fm-3m (COD 1541509).", "No moments survive from a start with parallel spins.", "The band gap is direct, at R."], "on_the_method": {"known_error": "On compounds with a large volume per atom in our tests, it missed measured formation enthalpies by 0.06 eV per atom and volumes by 1.7% on average. Its competing phases and elements may have used any of our builds. Put on one zero, their energies agreed within 0.13 meV per atom in nine of ten, but about one magnetic run in fifty ended in another state."}}, "run_times": {"relaxation_and_ground_state": ["The learned potential PET-MAD, first guess at the structure, which DFT may not use (18 atoms): 10 s on 4 vCPUs (Intel Xeon).", "r²SCAN+rVV10 single point, 3 runs (18 atoms): from 21 s (18 k-points) to 32 s (64 k-points) on 4 vCPUs (Intel Xeon), summing to 76 s.", "r²SCAN+rVV10 relaxation (18 atoms, 16 k-points, 4 steps): 10 s on 16 vCPUs (Intel Xeon).", "r²SCAN+rVV10 single point with band energies, 2 runs (18 atoms, 16 k-points): 7 s (bands at 21 k-points) and 17 s (bands at 30 k-points) on 16 vCPUs.", "r²SCAN+rVV10 single point with band energies, 4 runs (18 atoms, 16 k-points): from 21 s (bands at 7 k-points) to 30 s (bands at 11 k-points) on 4 vCPUs (Intel Xeon), summing to 1.7 min.", "r²SCAN+rVV10+SOC single point with band energies, 2 runs (18 atoms, 18 k-points): 21 s (with a search for the band edges over many further k-points) and 22 s (bands at 11 k-points) on 16 vCPUs (Intel Xeon).", "Together these used 33 vCPU-minutes."]}}